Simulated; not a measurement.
{"formula": "PtSeS", "space_group": "P3m1", "property": "Raman spectrum", "method": {"name": "harmonic modes at Γ, from force constants by displacements in r²SCAN+rVV10, and Born charges and Raman tensors by perturbation theory in r²SCAN, with Placzek's formula for a powder's areas at 532 nm and 300 K, off resonance", "program": "The DFT code, with our own scripts for the modes, their symmetries and their areas", "known_error": "In our tests on 40 insulators, half of 110 measured Raman lines were met within 1.4%, and nine in ten within 7%."}, "notes": ["Strongest means of largest area. Widths aren't calculated, and a narrow line may stand taller.", "Only a few kinds of bond are examined in naming a mode's motion, so it may also stretch others.", "Polar modes are given at their transverse frequencies, with only the Raman area that is scattered within about 15 cm⁻¹ of those. Their longitudinal and oblique waves scatter at other frequencies, and are left out of the lines, the total and the shares.", "Stability away from Γ wasn't calculated.", "The values leave out spin–orbit coupling."], "caution": "Some of these results are doubtful; see the notes after them.", "structure": {"cell": {"a": 3.641, "c": 5.179}, "sites": [["Pt", "1a", 0, 0, 0], ["Se", "1b", "1/3", "2/3", 0.256], ["S", "1c", "2/3", "1/3", 0.7678]], "relaxed_in": "r²SCAN+rVV10", "starting_structure": "a calculated one from the Materials Project"}, "values": {"lines_allowed_by_symmetry": 4, "strongest_line_cm-1": null, "strongest_line_percent_of_area": null, "strongest_line_efficiency_1e-9_per_cm_per_sr": null, "total_efficiency_1e-9_per_cm_per_sr": null, "lines": [{"frequency_cm-1": 209, "symmetry": "E", "area_percent_of_strongest": null, "kinetic_energy_and_motion": "Se 74%, Pt 20%; stretches Pt–Se"}, {"frequency_cm-1": 230, "symmetry": "A1", "area_percent_of_strongest": null, "kinetic_energy_and_motion": "Se 74%, Pt 24%; stretches Pt–Se"}, {"frequency_cm-1": 284, "symmetry": "E", "area_percent_of_strongest": null, "kinetic_energy_and_motion": "S 84%, Pt 16%; stretches Pt–S"}, {"frequency_cm-1": 317, "symmetry": "A1", "area_percent_of_strongest": null, "kinetic_energy_and_motion": "S 88%; stretches Pt–S"}], "optical_modes_by_where_symmetry_allows_them": {"Raman and infrared": "2A1 + 2E"}, "mean_electronic_permittivity": 18.82}, "ground_state": {"method": "r²SCAN+rVV10", "program": "dft", "energy_above_hull_meV_per_atom": 11, "magnetic_order": "none"}, "notes_on_the_results": {"notes": ["In r²SCAN+rVV10 the crystal has almost no gap, so any laser would be in resonance.", "In r²SCAN+rVV10 the least direct gap is only 0.70 eV, just under our limit of 0.7 eV, below which a response of third order depends strongly on the gap, and may not be converged. So the lines' areas are unsettled, and nothing that rests on them counts as a value.", "By the unsettled areas, the line of largest area, at 209 cm⁻¹ and of symmetry E, has an efficiency of 153268 × 10⁻⁹ per cm and steradian, and 41% of the area of all the transverse lines. Together, they have 376312 × 10⁻⁹ per cm and steradian.", "With a least direct gap of only 0.70 eV in r²SCAN+rVV10, the Raman strengths are rough, and in our test a gap of 1.2 eV gave ZnO the wrong strongest line. They grow fast as a gap narrows, so any error in the gap shows in them, and a laser of 2.33 eV that is near the real gap, or above it, gives other strengths, by resonance.", "The remaining notes are on the crystal's structure and ground state.", "In r²SCAN+rVV10, a gap as narrow as this crystal's is often half the real one, or less."]}, "run_times": {"this_property": ["r²SCAN+rVV10 finite-difference Γ-point phonons with their ground state (3 atoms, 700 k-points): 20 s on 16 vCPUs (AMD EPYC).", "r²SCAN DFPT permittivity and Born charges with their ground state (3 atoms, 700 k-points, further k-points of its own for the field's response): 63 s on 4 vCPUs (AMD EPYC).", "r²SCAN DFPT Raman tensors and χ⁽²⁾ with their ground state (3 atoms, 245 k-points, 968-point k-mesh for the density and further k-points of its own for the field's response): 2.3 min on 16 vCPUs (AMD EPYC).", "Together these used 46 vCPU-minutes."]}}